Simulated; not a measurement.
{"formula": "CaMg2Pt", "space_group": "Cmcm", "property": "orbital make-up of the electronic states", "method": {"name": "r²SCAN, with Löwdin's projections of the states", "program": "our DFT code", "known_error": "In our tests on 61 crystals, our DFT code and VASP agreed within 0.05 eV on a centre and 1 point on a share nine times in ten, but another choice of orbitals often changes a share by 10 to 60% of itself, and typically moves a centre by 0.1 eV, or by 0.3 for an early metal's d and 0.7 for a metal's p."}, "notes": ["Our DFT code projects the states on free atoms' orbitals, made orthogonal by Löwdin's method, and our own script averages over energy, so counts and shares are approximate.", "A shell's centre is the mean energy of the middle 80% of its filled states, over all its element's atoms, and its marks are the means around their 10% and 90% points. Its count includes its share of the bonds, so a formally empty shell has one too.", "Energies are from the Fermi level, and states are counted down to −12 eV. A shell may have gaps between its marks, so its centre is a mean and needn't be a level. Weight in a distant band can pull a mark far out, and the centre too.", "Densities of states are of both spins, and are converged to about 5%, except beside narrow peaks and in dips. Those at the Fermi level are averaged over about 0.1 eV, so beside a steep edge they take in its tail.", "The empty d shell of Ca is projected on for the shares, and not for the counts.", "The d shell of Ca is wide enough to take in part of the neighbours' states, so its weight at the Fermi level can be too high.", "These states are calculated without spin–orbit coupling, which would split Pt 5d."], "caution": "Some of these results are doubtful; see the notes after them.", "structure": {"cell": {"a": 4.258, "b": 10.55, "c": 8.072}, "sites": [["Ca", "4c", 0, 0.0564, 0.25], ["Mg", "8f", 0, 0.3404, 0.0591], ["Pt", "4c", 0, 0.768, 0.25]], "relaxed_in": "r²SCAN", "starting_structure": "a calculated one from the Open Quantum Materials Database"}, "values": {"filled_shells": {"Pt 5d": {"electrons_per_atom": 9.5, "centre_eV": -3.28, "lower_mark_eV": -3.9, "upper_mark_eV": -2.6}}, "states_at_the_fermi_level_per_eV_per_atom": 0.55, "mean_states_per_eV_per_atom_in_ranges_from_the_fermi_level": {"−1.5 to 0 eV": 0.36, "−0.3 to 0 eV": 0.46, "0 to 0.3 eV": 0.57, "0 to 1.5 eV": 0.5}, "shares_at_the_fermi_level_percent": {"Ca 3d": 26, "Pt 5d": 7, "the rest": 67}, "states_at_the_fermi_level_per_eV_per_atom_of_its_element": {"Ca 3d": 0.57, "Pt 5d": 0.15}}, "ground_state": {"method": "r²SCAN", "program": "our DFT code", "energy_above_hull_meV_per_atom": 0, "magnetic_order": "none"}, "notes_on_the_results": {"notes": ["Within 1.5 eV of the Fermi level the density of states, per eV and atom and averaged over about 0.1 eV, is highest (0.61) at +0.10 eV. Within 1.5 eV of the Fermi level it is lowest (0.22) at the lower end of that range.", "The rest of the states lies in shells that aren't named, such as most elements' outer s, or in no orbital, as between the atoms. At the Fermi level it is so large that the named shells are a poor description. Most metals' empty p shells aren't projected on, so their neighbours' counts and shares take in part of that weight."]}, "run_times": {"this_property": ["Our DFT code, r²SCAN single point with density of states, 2 runs (8 atoms, 405 k-points, 2,312-point k-mesh for the density of states): 29 to 39 s each on 16 vCPUs (Intel Xeon).", "Of these, the runs added for the analysis of the shells (methods run: r²SCAN) used 7.7 vCPU-minutes.", "Of these, the runs added for the analysis of the Fermi level (methods run: r²SCAN) used 10 vCPU-minutes.", "A calculation may also rest on runs that weren't added for it."]}}